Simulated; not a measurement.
{"material": "amorphous SiO₂/largely crystalline HfO₂ with an oxide layer of 50% Ce and 50% Yb, at 3.6×10¹⁴ cations/cm²", "family": "thinner and thicker dipole layers between amorphous silica and largely crystalline hafnia", "design": {"dopant": "Ce", "codopant": "Yb", "share": 50, "cations": 4}, "added_cations_1e14_per_cm2": {"Ce": 1.81, "Yb": 1.81}, "method": "Learned potentials made this structure. NEP89 quenched the two films, and PET-MAD relaxed them, and then, with every mass set to 25 u, melted the middle of the stack at 5000 K, held it at 3200 K for 4.5 ps, cooled it to 1400 K in 9 ps and then to 100 K, and relaxed it. r²SCAN in VASP at 420 eV (PAW, Γ point, dipole correction) then relaxed it for up to 12 steps, towards 0.12 eV/Å. Atoms tagged 0 stayed where the potentials put them, and those tagged 2 moved as one body. A threshold shift is the vacuum step of a blank, which is the same stack with a layer of HfO₂, less this stack's. The learned potential is poor for open 4f shells, so it melted Lu in place of Yb, and only the DFT relaxation tells the two apart. There Yb is trivalent, with its 4f electrons held in the core, so their levels are left out of the gap. Our DFT code has no PAW file of Eu, Gd or Yb with 4f in the core, so VASP calculated these cells. The undoped ones are our DFT code's. The blank's layer has as many cations as this one. What HSE06 adds to the blank is taken from a blank with eight. No cell was tested for whether bonds still join the silica to the hafnia.", "check_against_measurements": "At this dose the method failed its check. With La, Al and Y, mean shifts from the blank were 0.165 V off, where predicting no shift gives 0.166, though the three came out in the measured order. From the stack with no layer, which wasn't the check's zero, they were 0.05 V off. The measured values were interpolated or scaled from other doses, and the other elements and quantities are unchecked at this one. No measured shift was compared for Ce. No measured shift was compared for Yb.", "limits": "There is no silicon channel, gate metal or fixed charge, and the layer was put at the interface by hand. The potentials have no explicit long-range electrostatics. PET-MAD's energies favour large dipoles more than r²SCAN's do, so it probably exaggerates differences between layers. The slab's free faces can set its gap. The melt's height is fixed by an assumed volume for each oxide, which the added thickness mostly repeats.", "note": "This is one small glass. Its step scatters from glass to glass by 0.6 to 1.2 V, depending on the layer, so only the mean of many is a prediction. A state's shares are of its weight inside VASP's PAW spheres, and another division would give other shares.", "zero_of_the_shifts": "The blank only adds HfO₂ to HfO₂, which should shift nothing, yet its vacuum step lies 0.21 ± 0.05 V from that of the stack with no layer, for an unknown cause. So the zero of these shifts is unsure by about that much, and those from the blank were mostly more negative than the measured ones.", "threshold_shift_of_all_cells_V": {"mean": -0.228, "standard_error": 0.074, "cells": 122, "mean_from_the_stack_with_no_layer": -0.015}, "r2SCAN": {"vacuum_step_hafnia_less_silica_eV": -1.115, "slab_gap_eV": 1.601, "highest_filled_state_shares": {"Si": 0.0, "O": 0.89, "Hf": 0.05, "Ce": 0.03, "Yb": 0.02}, "lowest_empty_state_shares": {"Si": 0.0, "O": 0.01, "Hf": 0.0, "Ce": 0.99, "Yb": 0.0}, "threshold_shift_V": -0.597, "largest_force_left_eV_per_angstrom": 0.11, "dopants": {"Ce": {"effective_coordination_number": 3.88, "oxygen_bond_angstrom": 2.164, "share_of_its_oxygens_on_Si": 0.12, "share_of_its_oxygens_on_Hf": 0.88}, "Yb": {"effective_coordination_number": 6.15, "oxygen_bond_angstrom": 2.26, "share_of_its_oxygens_on_Si": 0.29, "share_of_its_oxygens_on_Hf": 0.93}}, "Si_O_Si_bridges": 43, "oxygens_on_one_Si": 10, "O_O_bonds": 0}, "structure_from_the_learned_potentials": {"cell_angstrom": [10.5, 10.5, 28.0], "elements": "Si O Si O O O O Si Si Si O Si Si O O O O O Si O O O Si Si O O Si O O Si Si O Si O O O O O Si O O Si O O O O O Si Si O O O O Si Si O O O O O O Si Si O O O O Si O Si O O O Hf Hf O Hf Hf O Hf Hf O O O O O O O O O Hf Hf Hf O O O O O O O Hf Hf Hf Hf O O O O Hf O O O Hf O O Hf O O O O O Hf O O O O O Hf O O O O Hf O Hf Hf Hf Hf O O O O O Hf O Ce Ce O O O Yb O Yb O O", "tags": "11111001000011011001110101010110000100111000010100101100000111001011101122211121121121111122211112121112121211111212221211212212111211111211122111111111111", "positions_angstrom": [[6.348, 6.883, 9.55], [0.602, 10.25, 12.279], [1.812, 4.541, 10.593], [3.599, 9.407, 13.526], [7.375, 0.228, 10.027], [4.228, 0.771, 5.957], [3.615, 0.023, 8.311], [10.377, 6.808, 10.059], [8.544, 1.323, 6.073], [1.654, 8.799, 6.577], [7.317, 7.693, 6.054], [6.32, 3.353, 6.109], [7.92, 5.03, 10.772], [7.633, 3.845, 9.637], [10.498, 6.438, 8.498], [6.507, 5.862, 10.819], [8.909, 6.279, 10.413], [3.289, 8.769, 6.408], [4.272, 9.977, 6.926], [6.932, 8.308, 9.856], [2.277, 1.839, 13.858], [9.899, 4.016, 14.278], [1.027, 1.058, 5.788], [6.161, 3.322, 9.116], [3.034, 5.487, 7.974], [5.45, 2.527, 10.346], [7.544, 6.204, 6.697], [0.282, 8.313, 10.492], [8.376, 9.32, 7.937], [4.91, 10.2, 12.974], [5.256, 2.437, 11.975], [3.107, 3.1, 7.083], [0.102, 6.146, 6.918], [7.594, 2.522, 5.524], [7.888, 10.376, 5.657], [6.652, 2.47, 12.744], [9.104, 5.886, 6.39], [1.35, 9.315, 8.119], [2.699, 3.283, 13.192], [9.824, 0.128, 9.805], [0.829, 5.802, 10.955], [2.081, 4.222, 7.618], [1.308, 1.248, 7.394], [0.946, 4.78, 6.611], [2.177, 1.953, 5.01], [1.678, 3.637, 11.939], [8.712, 1.345, 7.717], [6.989, 9.429, 10.978], [7.343, 9.203, 6.657], [6.665, 4.953, 6.116], [4.196, 3.514, 12.615], [1.139, 9.95, 5.53], [4.44, 1.089, 12.328], [4.055, 5.6, 9.188], [8.544, 0.18, 8.841], [5.803, 9.532, 7.049], [6.145, 2.661, 7.587], [0.892, 7.412, 6.269], [7.179, 6.339, 8.275], [8.47, 4.423, 12.125], [1.497, 3.831, 9.145], [0.478, 9.948, 10.712], [2.012, 0.276, 8.505], [4.918, 3.121, 5.272], [3.295, 5.185, 10.546], [10.025, 1.533, 5.428], [1.764, 0.303, 10.093], [8.079, 8.3, 13.686], [5.217, 4.578, 8.83], [3.613, 2.255, 5.783], [4.752, 7.046, 9.265], [7.979, 8.934, 12.172], [2.037, 9.697, 21.141], [9.043, 8.025, 22.272], [0.304, 5.589, 20.663], [2.05, 4.245, 17.195], [8.992, 2.677, 20.136], [7.962, 3.522, 13.852], [9.052, 4.599, 21.169], [2.086, 2.332, 15.915], [5.607, 8.102, 18.646], [7.293, 6.78, 22.399], [7.31, 1.423, 20.083], [8.861, 2.179, 18.157], [5.541, 1.633, 21.846], [7.027, 4.926, 14.685], [8.863, 10.201, 17.11], [6.85, 7.673, 14.546], [5.77, 2.03, 18.144], [8.648, 7.538, 16.769], [3.784, 0.298, 21.678], [7.285, 0.297, 21.69], [5.54, 8.034, 22.265], [3.756, 9.129, 18.508], [3.784, 3.698, 19.549], [1.231, 8.378, 14.366], [0.305, 3.708, 19.467], [3.795, 9.22, 22.982], [3.947, 2.63, 16.499], [9.043, 1.629, 21.862], [10.423, 0.952, 17.628], [1.708, 10.202, 13.939], [4.114, 0.876, 17.674], [3.804, 5.592, 20.662], [3.766, 6.342, 18.776], [2.042, 1.633, 21.844], [2.039, 1.524, 18.015], [2.032, 7.126, 20.465], [7.17, 6.256, 16.194], [3.872, 1.195, 19.829], [8.545, 4.74, 16.976], [7.217, 9.143, 19.048], [2.073, 2.655, 19.964], [5.554, 4.606, 21.158], [7.529, 2.065, 15.589], [0.282, 0.295, 21.689], [5.534, 7.126, 20.459], [3.793, 6.778, 22.402], [7.283, 6.572, 18.732], [0.289, 9.215, 22.99], [5.556, 9.468, 11.693], [7.264, 3.18, 17.336], [7.283, 9.218, 22.99], [5.689, 10.025, 16.945], [2.052, 4.603, 21.16], [0.294, 6.774, 22.408], [7.292, 3.828, 19.459], [7.308, 5.59, 20.661], [0.369, 6.227, 18.691], [5.475, 7.288, 16.779], [8.614, 9.589, 14.583], [5.542, 9.698, 21.13], [7.299, 0.074, 15.792], [0.414, 8.91, 18.064], [0.049, 4.733, 17.284], [8.815, 8.136, 18.651], [5.58, 2.682, 20.112], [2.039, 8.029, 22.27], [0.194, 2.724, 16.607], [0.666, 0.332, 15.666], [0.165, 1.142, 19.804], [9.046, 7.122, 20.464], [9.037, 9.693, 21.144], [2.171, 7.829, 18.402], [9.295, 7.218, 13.749], [3.855, 5.137, 16.837], [0.362, 5.735, 13.826], [2.781, 7.355, 16.582], [5.918, 4.705, 17.053], [0.323, 6.121, 15.872], [10.266, 8.651, 15.847], [2.393, 4.231, 14.494], [4.298, 8.847, 15.637], [5.858, 10.266, 14.291], [3.195, 0.149, 15.972]]}, "structure_after_r2SCAN": {"cell_angstrom": [10.5, 10.5, 28.0], "elements": "Si O Si O O O O Si Si Si O Si Si O O O O O Si O O O Si Si O O Si O O Si Si O Si O O O O O Si O O Si O O O O O Si Si O O O O Si Si O O O O O O Si Si O O O O Si O Si O O O Hf Hf O Hf Hf O Hf Hf O O O O O O O O O Hf Hf Hf O O O O O O O Hf Hf Hf Hf O O O O Hf O O O Hf O O Hf O O O O O Hf O O O O O Hf O O O O Hf O Hf Hf Hf Hf O O O O O Hf O Ce Ce O O O Yb O Yb O O", "tags": "11111001000011011001110101010110000100111000010100101100000111001011101122211121121121111122211112121112121211111212221211212212111211111211122111111111111", "positions_angstrom": [[6.326, 6.903, 9.522], [0.504, 10.33, 12.264], [1.782, 4.57, 10.541], [3.465, 9.384, 13.336], [7.324, 0.276, 9.958], [4.228, 0.771, 5.957], [3.615, 0.023, 8.311], [10.364, 6.856, 10.039], [8.544, 1.323, 6.073], [1.654, 8.799, 6.577], [7.317, 7.693, 6.054], [6.32, 3.353, 6.109], [7.911, 5.067, 10.754], [7.609, 3.867, 9.643], [10.498, 6.438, 8.498], [6.504, 5.908, 10.81], [8.904, 6.321, 10.417], [3.289, 8.769, 6.408], [4.272, 9.977, 6.926], [6.894, 8.344, 9.761], [2.129, 1.873, 13.75], [9.8, 4.036, 14.264], [1.027, 1.058, 5.788], [6.146, 3.34, 9.099], [3.034, 5.487, 7.974], [5.366, 2.549, 10.282], [7.544, 6.204, 6.697], [0.266, 8.353, 10.481], [8.376, 9.32, 7.937], [4.767, 10.197, 12.809], [5.169, 2.452, 11.902], [3.107, 3.1, 7.083], [0.102, 6.146, 6.918], [7.594, 2.522, 5.524], [7.888, 10.376, 5.657], [6.589, 2.483, 12.624], [9.104, 5.886, 6.39], [1.35, 9.315, 8.119], [2.604, 3.298, 13.103], [9.801, 0.158, 9.81], [0.832, 5.849, 10.915], [2.081, 4.222, 7.618], [1.308, 1.248, 7.394], [0.946, 4.78, 6.611], [2.177, 1.953, 5.01], [1.601, 3.636, 11.846], [8.712, 1.345, 7.717], [6.881, 9.477, 10.866], [7.343, 9.203, 6.657], [6.665, 4.953, 6.116], [4.12, 3.524, 12.575], [1.139, 9.95, 5.53], [4.321, 1.116, 12.221], [4.055, 5.613, 9.178], [8.544, 0.18, 8.841], [5.803, 9.532, 7.049], [6.145, 2.661, 7.587], [0.892, 7.412, 6.269], [7.179, 6.339, 8.275], [8.484, 4.458, 12.105], [1.462, 3.837, 9.117], [0.452, 9.99, 10.714], [2.012, 0.276, 8.505], [4.918, 3.121, 5.272], [3.28, 5.18, 10.524], [10.025, 1.533, 5.428], [1.748, 0.319, 10.088], [7.866, 8.299, 13.558], [5.231, 4.616, 8.806], [3.613, 2.255, 5.783], [4.73, 7.067, 9.247], [7.834, 8.978, 12.074], [1.773, 9.713, 20.861], [8.779, 8.042, 21.992], [0.04, 5.605, 20.383], [1.795, 4.224, 16.98], [8.724, 2.7, 19.88], [7.88, 3.492, 13.772], [8.789, 4.616, 20.889], [1.807, 2.381, 15.77], [5.39, 8.148, 18.409], [7.03, 6.797, 22.119], [7.041, 1.46, 19.835], [8.581, 2.17, 17.932], [5.278, 1.65, 21.566], [6.905, 4.881, 14.549], [8.637, 10.168, 16.978], [6.621, 7.611, 14.335], [5.521, 2.037, 17.89], [8.413, 7.551, 16.548], [3.52, 0.314, 21.398], [7.022, 0.314, 21.41], [5.277, 8.05, 21.985], [3.5, 9.102, 18.266], [3.522, 3.698, 19.322], [1.104, 8.401, 14.22], [0.041, 3.716, 19.209], [3.532, 9.236, 22.702], [3.696, 2.61, 16.277], [8.78, 1.646, 21.582], [10.162, 0.958, 17.424], [1.622, 10.228, 13.907], [3.876, 0.877, 17.43], [3.54, 5.608, 20.382], [3.47, 6.298, 18.499], [1.779, 1.65, 21.564], [1.799, 1.521, 17.764], [1.768, 7.143, 20.185], [6.954, 6.258, 16.042], [3.624, 1.199, 19.558], [8.311, 4.752, 16.815], [6.984, 9.165, 18.842], [1.812, 2.691, 19.715], [5.29, 4.622, 20.878], [7.357, 2.054, 15.417], [0.019, 0.312, 21.409], [5.27, 7.142, 20.179], [3.53, 6.795, 22.122], [7.019, 6.605, 18.461], [0.025, 9.232, 22.71], [5.416, 9.504, 11.51], [7.011, 3.2, 17.124], [7.019, 9.235, 22.71], [5.45, 10.006, 16.756], [1.789, 4.62, 20.88], [0.03, 6.791, 22.128], [7.022, 3.845, 19.199], [7.045, 5.606, 20.381], [0.125, 6.213, 18.435], [5.257, 7.291, 16.568], [8.369, 9.565, 14.497], [5.279, 9.715, 20.85], [7.082, 0.082, 15.664], [0.199, 8.867, 17.828], [-0.195, 4.749, 17.029], [8.594, 8.197, 18.404], [5.314, 2.7, 19.857], [1.776, 8.045, 21.99], [-0.083, 2.724, 16.434], [0.444, 0.348, 15.508], [-0.09, 1.156, 19.548], [8.783, 7.139, 20.184], [8.773, 9.709, 20.864], [1.955, 7.803, 18.144], [9.131, 7.272, 13.638], [3.602, 5.16, 16.543], [0.182, 5.768, 13.646], [2.598, 7.314, 16.319], [5.662, 4.71, 16.823], [0.122, 6.199, 15.689], [10.062, 8.611, 15.626], [2.256, 4.296, 14.352], [4.117, 8.795, 15.421], [5.724, 10.261, 14.12], [2.986, 0.076, 15.734]]}, "run_times": ["melt and quench of 2 cells with the learned potential PET-MAD, 64 runs (155 atoms): 1,972 to 4,486 s each on 4 vCPUs (AMD EPYC, Intel Xeon).", "r²SCAN relaxation in VASP, 128 runs (155 atoms): 1,279 to 12,850 s each on 16 vCPUs (AMD EPYC, Intel Xeon).", "HSE06 single point in VASP, 4 runs (155 atoms): 1,274 to 2,523 s each on 16 vCPUs (AMD EPYC, Intel Xeon)."]}